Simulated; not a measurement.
{"formula": "Ti6Au2ON", "space_group": "Fm-3m", "property": "a calculation that gave no result", "of": {"calculation": "magnetocrystalline anisotropy", "settings": {"functional": "r2SCAN", "self-consistent": false}}, "method": {"name": "magnetocrystalline anisotropy, for the crystal as relaxed in r²SCAN", "program": "dft"}, "notes": ["The remaining notes are on the crystal's structure and ground state.", "r²SCAN can give a metal moments that are too large, or that the real one lacks, and can choose the wrong order."], "structure": {"cell": {"a": 8.233}, "sites": [["Ti", "24e", 0.2523, 0, 0], ["Au", "8c", 0.25, 0.25, 0.25], ["O", "4a", 0, 0, 0], ["N", "4b", 0.5, 0.5, 0.5]], "relaxed_in": "r²SCAN", "starting_structure": "a calculated one from the Alexandria database"}, "ground_state": {"method": "r²SCAN", "program": "dft", "energy_above_hull_meV_per_atom": 0, "magnetic_order": "ferromagnetic"}, "notes_on_the_results": {"notes": ["No orbital moments are given, since the spins' response to spin–orbit coupling could not be solved. By its cubic symmetry the crystal has no anisotropy of second order."]}, "run_times": {"this_calculation": ["r²SCAN single point with force-theorem magnetic anisotropy, stopped by an error (10 atoms, 7×7×7 k-mesh, spin-polarised): 15 s on 16 vCPUs (AMD EPYC)."]}}